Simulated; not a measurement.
{"material": "amorphous Sn₅₂In₄₈ oxide", "family": "amorphous oxide semiconductors", "design": {"base": "Sn", "second": "In", "second_percent": 48, "third": null, "third_percent": 0, "fourth": null, "fourth_percent": 0}, "nominal_atomic_percent": {"In": 17.39, "O": 63.77, "Sn": 18.84}, "method": "One cell of this glass, which learned potentials quenched from the melt and DFT then relaxed. One cell's values scatter about the glass's. Springs kept the hot anions from pairing. So fast a quench leaves more disorder than a real glass has, and the composition may really crystallise or unmix. VASP then calculated the cells in r²SCAN+rVV10 at one k-point, without spin. A cell counts as relaxed if no force is over 0.15 eV/Å. A learned potential proposes how the ions follow a strain or a field, and directions in which it slides are pinned. That can leave one cell's modulus a fifth too high. The moduli are Voigt's averages, an upper bound. Neighbours are counted within 1.32 times the cation's usual distance to its three nearest anions, and their means are over the cations. The mean bond length averages each kind of bond's median. The formation energy is from the elements' crystals and molecules, whose runs had their own cutoff and k-meshes, with no correction. The electrons' responses are plain r²SCAN's. ε∞ is from our DFT code, by perturbation theory on a 3×3×3 mesh, with the cells as VASP had relaxed them. The ions' part of κ is VASP's, with Born charges from a finite field at one k-point. The spectrum is VASP's, of independent electrons on a 3×3×3 mesh, with the empty bands raised by HSE06's shift. Tauc's line is fitted where α is 30,000 to 200,000 per cm, and no gap is given where it ends well below the cells' lowest transitions. The index is at 633 nm, from our DFT code's ε∞, with that spectrum's dispersion.", "check_against_measurements": {"summary": "Against measurements on dense films and bulk glasses of oxides and oxynitrides, this method's mean error, and its root-mean-square error in a change, were: density 1% low and 5% (45 cases); Young's modulus 18% low and 21% (29 cases); index 1% high and 3% (34 cases); dielectric constant κ 3% low and 37% (76 cases); Tauc gap 13% low and 23% (31 cases, and 1 with no value). Over amorphous materials of all sorts, they were 1% high and 2% for 50 bond lengths, and 1% high and 13% for 53 coordination numbers. No formation energy or thermal conductivity was compared. Those cases had ε∞ from VASP's finite field at one k-point, so the index and κ with our DFT code's ε∞ haven't been compared with measurements.", "properties": {"density": {"bar": "met", "least_change_taken_as_resolved": "12%"}, "Young's modulus": {"bar": "missed, with an error in a change of 21% (23% among films), against a bar of 11% and 64% for predicting no change", "least_change_taken_as_resolved": "26%"}, "refractive index": {"bar": "missed, with an error in a change of 4.1% among films, against a bar of 3.5% and 19% for predicting no change", "least_change_taken_as_resolved": "7%"}, "dielectric constant κ": {"bar": "missed, with an error in a change of 37% (45% among films), against a bar of 15% and 90% for predicting no change", "least_change_taken_as_resolved": "57%"}, "mean bond length": {"bar": "missed, with an error in a change of 2.7% among films, against a bar of 2% and 22% for predicting no change", "least_change_taken_as_resolved": "4%"}, "mean coordination number": {"bar": "missed, with an error in a change of 13% (15% among films), against a bar of 10% and 69% for predicting no change", "least_change_taken_as_resolved": "17%"}}}, "atoms_in_the_cell": {"In": 16, "O": 62, "Sn": 19}, "density_g_per_cm3": 6.958, "youngs_modulus_gpa": 135.378, "mean_coordination": 5.971, "mean_bond_length_angstrom": 2.123, "formation_energy_ev_per_atom": -1.788, "static_dielectric_constant": 16.102, "refractive_index": 2.221, "bulk_modulus_gpa": 131.743, "shear_modulus_gpa": 50.942, "electronic_dielectric_constant": 4.576, "hse06_gap_between_levels_at_gamma_ev": 1.908, "failures": [], "structure_from_the_learned_potential": {"cubic_cell_side_angstrom": 10.691, "positions_angstrom": {"In": [[1.037, 10.321, 7.192], [10.078, 8.06, 1.006], [9.963, 4.646, 6.253], [9.358, 1.164, 0.973], [2.613, 6.759, 6.129], [4.034, 5.135, 8.585], [3.319, 10.468, 4.899], [6.914, 8.876, 10.174], [5.498, 8.177, 6.713], [8.658, 6.404, 3.642], [4.27, 0.541, 8.649], [7.473, 6.023, 9.013], [1.278, 5.112, 3.161], [6.431, 2.721, 9.838], [6.254, 0.731, 6.073], [3.422, 2.862, 0.548]], "O": [[2.529, 10.009, 8.61], [9.498, 8.594, 2.975], [2.308, 3.668, 4.254], [3.236, 4.734, 6.737], [2.832, 2.005, 7.942], [7.737, 4.351, 10.259], [0.498, 1.52, 2.36], [4.932, 4.139, 10.33], [6.37, 5.293, 2.477], [6.177, 6.882, 10.394], [8.12, 0.35, 7.109], [4.988, 9.417, 9.552], [4.1, 9.694, 3.116], [10.09, 2.787, 10.055], [1.887, 8.971, 5.81], [4.048, 1.87, 5.166], [6.168, 0.286, 3.803], [1.297, 7.089, 1.576], [8.408, 3.479, 7.325], [2.331, 4.158, 9.671], [3.53, 6.448, 10.467], [7.016, 7.692, 3.252], [9.56, 2.664, 4.775], [3.385, 1.452, 2.275], [6.71, 2.547, 5.297], [9.4, 7.656, 5.415], [3.626, 4.373, 1.987], [1.996, 1.524, 10.552], [6.533, 6.458, 5.82], [8.738, 3.02, 1.837], [3.87, 7.259, 7.906], [8.9, 6.109, 7.563], [0.818, 4.367, 1.289], [4.252, 7.608, 5.075], [10.384, 5.408, 4.364], [7.967, 1.184, 9.997], [0.792, 6.28, 6.959], [8.867, 7.84, 10.011], [4.632, 10.185, 6.591], [1.555, 1.072, 5.471], [10.573, 10.149, 0.634], [7.159, 8.351, 8.016], [1.347, 7.555, 9.592], [0.009, 1.043, 8.278], [10.119, 10.182, 5.323], [10.469, 5.544, 9.822], [9.289, 6.118, 1.658], [7.093, 9.366, 5.42], [4.33, 6.963, 2.362], [1.448, 9.671, 3.155], [5.015, 4.611, 4.743], [5.925, 2.512, 2.547], [4.969, 1.37, 0.082], [1.814, 7.064, 4.041], [8.701, 0.682, 3.105], [0.723, 3.391, 7.124], [10.209, 8.98, 7.823], [5.835, 1.776, 8.04], [7.904, 4.643, 4.559], [2.838, 9.328, 0.757], [6.024, 4.792, 7.99], [6.827, 9.957, 1.373]], "Sn": [[1.588, 5.786, 0.02], [5.55, 6.473, 3.984], [6.624, 4.398, 6.135], [10.565, 1.113, 4.212], [5.16, 5.683, 0.986], [1.146, 2.585, 8.993], [10.415, 7.087, 8.441], [1.652, 0.205, 1.369], [8.588, 9.079, 6.679], [4.24, 3.171, 3.574], [9.475, 4.429, 0.58], [5.241, 0.5, 2.007], [2.482, 2.929, 6.152], [0.297, 8.489, 4.504], [7.596, 9.603, 3.379], [8.856, 1.782, 8.263], [3.232, 8.399, 9.562], [2.821, 8.212, 2.528], [7.814, 2.779, 3.613]]}}, "structure_relaxed_by_dft": {"cubic_cell_side_angstrom": 10.666, "positions_angstrom": {"In": [[1.036, 10.289, 7.182], [10.061, 8.046, 0.991], [9.944, 4.647, 6.214], [9.321, 1.152, 0.971], [2.61, 6.745, 6.113], [4.026, 5.126, 8.567], [3.318, 10.426, 4.891], [6.914, 8.874, 10.144], [5.484, 8.159, 6.702], [8.635, 6.387, 3.609], [4.259, 0.537, 8.63], [7.451, 6.018, 8.993], [1.303, 5.084, 3.146], [6.41, 2.714, 9.823], [6.222, 0.738, 6.052], [3.4, 2.867, 0.55]], "O": [[2.519, 9.98, 8.597], [9.478, 8.578, 2.96], [2.3, 3.634, 4.247], [3.224, 4.723, 6.722], [2.828, 2.0, 7.931], [7.71, 4.34, 10.235], [0.489, 1.523, 2.358], [4.918, 4.13, 10.319], [6.374, 5.269, 2.487], [6.168, 6.881, 10.388], [8.095, 0.35, 7.077], [4.978, 9.396, 9.542], [4.094, 9.672, 3.093], [10.056, 2.765, 10.039], [1.881, 8.936, 5.798], [4.055, 1.853, 5.168], [6.138, 0.287, 3.801], [1.297, 7.077, 1.565], [8.388, 3.477, 7.31], [2.321, 4.149, 9.641], [3.527, 6.436, 10.454], [6.99, 7.682, 3.232], [9.556, 2.672, 4.761], [3.369, 1.455, 2.282], [6.693, 2.549, 5.278], [9.368, 7.627, 5.396], [3.608, 4.377, 1.999], [1.988, 1.517, 10.523], [6.518, 6.447, 5.819], [8.706, 3.015, 1.826], [3.863, 7.24, 7.891], [8.87, 6.089, 7.535], [0.824, 4.343, 1.278], [4.24, 7.608, 5.056], [10.375, 5.407, 4.326], [7.931, 1.152, 9.972], [0.789, 6.269, 6.931], [8.854, 7.827, 9.976], [4.613, 10.159, 6.592], [1.556, 1.061, 5.461], [10.548, 10.127, 0.626], [7.142, 8.337, 8.005], [1.346, 7.53, 9.561], [10.666, 1.041, 8.246], [10.087, 10.151, 5.311], [10.448, 5.513, 9.783], [9.267, 6.106, 1.633], [7.065, 9.336, 5.402], [4.33, 6.945, 2.359], [1.44, 9.652, 3.149], [5.004, 4.604, 4.74], [5.914, 2.505, 2.529], [4.947, 1.361, 0.084], [1.822, 7.043, 4.021], [8.677, 0.683, 3.112], [0.717, 3.385, 7.103], [10.185, 8.953, 7.803], [5.822, 1.783, 8.02], [7.907, 4.641, 4.563], [2.821, 9.305, 0.753], [6.006, 4.777, 7.983], [6.825, 9.947, 1.367]], "Sn": [[1.585, 5.77, 0.016], [5.541, 6.46, 3.985], [6.623, 4.39, 6.134], [10.543, 1.106, 4.209], [5.165, 5.673, 0.993], [1.133, 2.58, 8.97], [10.384, 7.062, 8.416], [1.645, 0.212, 1.37], [8.564, 9.054, 6.659], [4.238, 3.157, 3.574], [9.453, 4.413, 0.572], [5.225, 0.501, 2.0], [2.48, 2.914, 6.142], [0.293, 8.451, 4.492], [7.575, 9.583, 3.372], [8.82, 1.774, 8.24], [3.228, 8.377, 9.545], [2.821, 8.191, 2.516], [7.801, 2.785, 3.605]]}}, "run_times": ["melt and quench on the learned potential PET-MAD-S 1.6 (97 atoms): 3,631 s on 16 vCPUs (Intel Xeon).", "r²SCAN response to a field in our DFT code, 4 runs (97 to 102 atoms): 27 to 31 s each on one H100."]}